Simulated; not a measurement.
{"formula": "CaMnOS", "space_group": "Pnma", "property": "refractive index and optical absorption", "method": {"name": "r²SCAN by independent particles, moved to HSE06's gap, without excitons, local fields, phonons or spin–orbit coupling", "program": "dft", "known_error": "We have no test on magnets, and in our tests on 54 other crystals with direct gaps over 1.2 eV, it missed the refractive index measured below the gap by 3% on average."}, "notes": ["In a magnet one shift for all transitions is crude, and those within an ion's own shell, which colour many such crystals, are missing.", "The onsets share the error of HSE06's gap. In our tests on 44 magnetic insulators of 3d metals, HSE06 missed the measured gap, mostly an edge of absorption, by 0.7 eV on average, and was usually too wide.", "The remaining notes are on the crystal's structure and ground state.", "r²SCAN can choose the wrong magnetic order, or give one to a crystal that really has none."], "caution": "Some of these results are doubtful; see the notes after them.", "structure": {"cell": {"a": 5.754, "b": 3.765, "c": 13.37}, "sites": [["Ca", "4c", 0.2503, 0.25, 0.0856], ["Mn", "4c", 0.3421, 0.25, 0.8091], ["O", "4c", 0.1879, 0.25, 0.679], ["S", "4c", 0.257, 0.25, 0.4174]], "relaxed_in": "r²SCAN", "starting_structure": "a calculated one from the Open Quantum Materials Database"}, "values": {"refractive_index_at_long_wavelengths": 2.12, "electronic_permittivity": 4.51, "refractive_index_at_589_nm": 2.21, "refractive_index_at_589_nm_by_polarisation": {"along a": 2.16, "along b": 2.3, "along c": 2.18}, "birefringence_at_long_wavelengths": 0.109, "birefringence_at_589_nm": 0.138, "abbe_number": 17, "onset_of_direct_absorption_at_1_per_μm_eV": 3.78, "onset_above_band_gap_eV": 0.06, "onset_of_direct_absorption_at_10_per_μm_eV": 4.0, "direct_absorption_at_589_nm_per_μm": 0, "efficiency_of_an_ideal_solar_cell_0.5_μm_thick_by_direct_absorption_percent": 0.3}, "ground_state": {"method": "r²SCAN", "program": "dft", "energy_above_hull_meV_per_atom": 0, "magnetic_order": "antiferromagnetic"}, "notes_on_the_results": {"notes": ["Every transition is moved up by 0.89 eV, which makes the least direct gap 3.72 eV, as in HSE06. That is also its band gap.", "The transition across r²SCAN's least direct gap is weak: its Kane energy 2|p|²/m is 0.04 eV, as a mean over polarisations (0.00 along a, 0.00 along b and 0.13 along c). That is summed over the 2 transitions within about 0.03 eV of the lowest. The first transition at that point whose mean Kane energy is 1 eV or more lies 0.40 eV higher.", "Some polarisation reaches 1 per μm at 3.76 eV, and at 3.88 eV all of them do, a spread of 0.12 eV. By axis, it is first reached at 3.88 eV along a, 3.76 eV along b and 3.81 eV along c.", "Up to 11 eV, the mean ε₂, smoothed by 0.1 eV, has peaks of 4.4 at 5.0 eV, 6.3 at 6.8 eV and 5.5 at 8.5 eV.", "The order of its spins splits polarisations that the given structure makes alike, so the spread of the onsets is unsure, and the birefringence may owe something to that order.", "The remaining notes are on the crystal's structure and ground state.", "Without a U, the gap in r²SCAN of a compound with moments on an open d shell can be several times too narrow."]}, "run_times": {"this_property": ["HSE06 single point with band energies (32 atoms, 16 k-points, bands at 5 k-points, spin-polarised): 41 s on 32 vCPUs (AMD EPYC).", "r²SCAN single point with independent-particle optics (32 atoms, 80 k-points, 40-point k-mesh for the optics, 342 bands, k·p interpolation between the k-points, spin-polarised): 3.2 min on 16 vCPUs (AMD EPYC).", "r²SCAN single point with independent-particle optics (32 atoms, 80 k-points, 1 k-point for the optics, 136 empty bands, spin-polarised): 67 s on 16 vCPUs (AMD EPYC).", "Together these used 91 vCPU-minutes."]}}